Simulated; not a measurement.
{"formula": "Mg2TcO4", "space_group": "Imm2", "property": "magnetic ground state among collinear orders", "method": {"name": "r²SCAN", "program": "dft", "known_error": "On insulators without a U in our tests, it told rightly whether a magnet has a net moment or is an antiferromagnet in 124 of 135, missed measured ordered moments by 0.4 μB on average, and gave an order to 9 of 22 that really have none. Its competing phases and elements may have used any of our builds. Put on one zero, their energies agreed within 0.13 meV per atom in nine of ten, but about one magnetic run in fifty ended in another state."}, "notes": ["The moments are spins alone, and a site's is that within a sphere whose radius is about 0.4 of its atom's shortest bond. That holds only a third to three quarters of a 4d or 5d ion's spin.", "A label such as O1 counts that element's sites, in the structure's order."], "caution": "Some of these results are doubtful; see the notes after them.", "structure": {"cell": {"a": 5.771, "b": 6.042, "c": 8.735}, "sites": [["Mg", "2a", 0, 0, 0], ["Mg", "2b", 0, 0.5, 0.2304], ["Mg", "4d", 0, 0.2446, 0.6015], ["Tc", "4c", 0.2741, 0, 0.3567], ["O", "4c", 0.244, 0, 0.5845], ["O", "4c", 0.2707, 0, 0.1286], ["O", "4d", 0, 0.223, 0.3617], ["O", "4d", 0, 0.2449, 0.8476]], "relaxed_in": "r²SCAN", "starting_structure": "a calculated one from the Materials Project"}, "values": {"magnetic_order": "antiferromagnetic", "kind_of_order_is_decided_in_this_method": true, "net_moment_μB_per_formula_unit": 0.0, "site_moments_μB": {"Tc": [1.39, -1.39], "O1": [0.1, -0.1], "O2": [0.1, -0.1], "O3": [0.04, -0.04]}, "list_of_orders": [{"order": "spins opposed in all of the Tc–Tc pairs at 2.89 Å and none at 5.31 Å", "energy_meV_per_magnetic_atom": -250}, {"order": "spins opposed in all of the Tc–Tc pairs at 2.89 Å and half at 5.31 Å", "energy_meV_per_magnetic_atom": -250}, {"order": "spins opposed in all of the Tc–Tc pairs at 2.89 Å and all at 5.31 Å", "energy_meV_per_magnetic_atom": -246}, {"order": "the ground state's order (spins opposed in half of the Tc–Tc pairs at 2.89 Å and half at 5.31 Å)", "energy_meV_per_magnetic_atom": -145}, {"order": "parallel spins (1.7 μB on Tc)", "energy_meV_per_magnetic_atom": 0}]}, "ground_state": {"method": "r²SCAN", "program": "dft", "energy_above_hull_meV_per_atom": 0}, "notes_on_the_results": {"notes": ["By their coarse meshes of k-points, the list's energies can be several meV off.", "The crystal's relaxation began in space group Imma with 14 atoms in the primitive cell, and didn't keep that symmetry.", "Spins are opposed in all of the Tc–Tc pairs at 2.61 Å and in none at 3.16 Å. The spins form (110) layers 1.9 to 2.3 Å apart, two up and two down.", "This is the lowest state found from 18 collinear starts. The list's distances and energies, per Tc, are from rougher runs with fewer k-points, on one structure from earlier in the search, far from the final one. With the two compared states relaxed and with the full k-points, this state lies 106 meV per Tc below parallel spins. The order that is lowest in the list ends 32 meV per Tc above this one. The list leaves out further states, from −6.4 up. In the list, the state at 0 is a metal.", "Without a U, the gap in r²SCAN of a compound with moments on an open d shell can be several times too narrow."]}}